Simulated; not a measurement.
{"formula": "C8H12Cl2N2O2", "space_group": "P-1", "property": "orbital make-up of the electronic states", "method": {"name": "r²SCAN+rVV10, with Löwdin's projections of the states", "program": "our DFT code", "known_error": "In our tests on 61 crystals, our DFT code and VASP agreed within 0.05 eV on a centre and 1 point on a share nine times in ten, but another choice of orbitals often changes a share by 10 to 60% of itself, and typically moves a centre by 0.1 eV, or by 0.3 for an early metal's d and 0.7 for a metal's p."}, "notes": ["Our DFT code projects the states on free atoms' orbitals, made orthogonal by Löwdin's method, and our own script averages over energy, so counts and shares are approximate.", "A shell's centre is the mean energy of the middle 80% of its filled states, over all its element's atoms, and its marks are the means around their 10% and 90% points. Its count includes its share of the bonds, so a formally empty shell has one too.", "Energies are from the valence-band top, and states are counted down to −12 eV. A shell may have gaps between its marks, so its centre is a mean and needn't be a level. Weight in a distant band can pull a mark far out, and the centre too.", "The shares of the highest filled and the lowest empty state are means over any states that are degenerate with them. Those within 0.3 eV can differ, since a flatter band nearby can outweigh that state.", "The rest of the states lies in shells that aren't named, such as most elements' outer s, or in no orbital, as between the atoms.", "The remaining notes are on the crystal's structure and ground state.", "In a crystal of molecules, the gap in r²SCAN+rVV10 was typically 35 to 45% narrower than by G₀W₀ in our tests."], "caution": "Some of these results are doubtful; see the notes after them.", "values": {"filled_shells": {"C 2p": {"electrons_per_atom": 2.6, "centre_eV": -5.39, "lower_mark_eV": -8.4, "upper_mark_eV": -2.9}, "H 1s": {"electrons_per_atom": 0.7, "centre_eV": -5.41, "lower_mark_eV": -9.7, "upper_mark_eV": -2.4}, "O 2p": {"electrons_per_atom": 4.7, "centre_eV": -2.83, "lower_mark_eV": -6.6, "upper_mark_eV": -0.5}, "N 2p": {"electrons_per_atom": 3.3, "centre_eV": -4.9, "lower_mark_eV": -10.6, "upper_mark_eV": -0.4}, "Cl 3p": {"electrons_per_atom": 5.1, "centre_eV": -2.61, "lower_mark_eV": -5.7, "upper_mark_eV": -1.4}}, "shares_within_0.3_eV_of_the_valence_band_top_percent": {"N 2p": 43, "O 2p": 28, "C 2p": 16, "H 1s": 9, "Cl 3p": 2, "the rest": 2}, "shares_within_0.3_eV_of_the_conduction_band_bottom_percent": {"C 2p": 43, "Cl 3p": 18, "O 2p": 13, "N 2p": 9, "H 1s": 4, "the rest": 13}, "shares_of_the_highest_filled_state_percent": {"N 2p": 47, "O 2p": 25, "C 2p": 17, "H 1s": 8, "the rest": 2}, "shares_of_the_lowest_empty_state_percent": {"C 2p": 45, "Cl 3p": 19, "O 2p": 12, "N 2p": 9, "H 1s": 3, "the rest": 12}}, "structure": {"cell": {"a": 6.326, "b": 9.071, "c": 9.323, "alpha": 68.96, "beta": 87.85, "gamma": 81.79}, "sites": [["C", "2i", 0.0351, 0.4789, 0.3557], ["C", "2i", 0.0715, 0.077, 0.2487], ["C", "2i", 0.1082, 0.8504, 0.9987], ["C", "2i", 0.1316, 0.3541, 0.5051], ["C", "2i", 0.2175, 0.9586, 0.0553], ["C", "2i", 0.2529, 0.9811, 0.3584], ["C", "2i", 0.3572, 0.4232, 0.671], ["C", "2i", 0.3789, 0.5132, 0.7773], ["H", "2i", 0.006, 0.4214, 0.2758], ["H", "2i", 0.0244, 0.2642, 0.5539], ["H", "2i", 0.0348, 0.7648, 0.0955], ["H", "2i", 0.1501, 0.5627, 0.3062], ["H", "2i", 0.2228, 0.7849, 0.9456], ["H", "2i", 0.2158, 0.9881, 0.4705], ["H", "2i", 0.286, 0.2954, 0.4846], ["H", "2i", 0.301, 0.0381, 0.9599], ["H", "2i", 0.2904, 0.8572, 0.3677], ["H", "2i", 0.2901, 0.6327, 0.741], ["H", "2i", 0.3339, 0.8859, 0.1445], ["H", "2i", 0.4527, 0.4831, 0.2085], ["O", "2i", 0.0604, 0.8302, 0.7131], ["O", "2i", 0.4824, 0.6547, 0.359], ["N", "2i", 0.0591, 0.0559, 0.1133], ["N", "2i", 0.1609, 0.4311, 0.6144], ["Cl", "2i", 0.2858, 0.4036, 0.9655], ["Cl", "2i", 0.4942, 0.0685, 0.2971]], "relaxed_in": "r²SCAN+rVV10", "starting_structure": "a measured one from the Crystallography Open Database"}, "ground_state": {"method": "r²SCAN+rVV10", "program": "our DFT code", "energy_above_hull_meV_per_atom": 273, "magnetic_order": "none"}, "notes_on_the_results": {"notes": ["What a shell has below the lowest energy that is counted, as in the 2s bands of N, O and F, is left out, so its count can be short. That limit may run through a band here, so the marks and centres of N 2p may depend on it.", "The remaining notes are on the crystal's structure and ground state.", "Its volume ends 9% smaller than in the measured structure from which it began. The calculation leaves out thermal and zero-point expansion."]}, "run_times": {"this_property": ["Our DFT code, r²SCAN+rVV10 single point with density of states (52 atoms, 36 k-points, 441-point k-mesh for the density of states): 97 s on 16 vCPUs (AMD EPYC)."]}}